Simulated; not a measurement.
{"formula": "K5CrCl8", "space_group": "Cmmm", "property": "band gap", "method": {"name": "HSE06, without phonons or spin–orbit coupling", "program": "dft", "known_error": "In our tests on 44 magnetic insulators of 3d metals, HSE06 missed the measured gap, mostly an edge of absorption, by 0.7 eV on average, and was usually too wide."}, "notes": ["The least direct gap is taken within one spin.", "Excitations within a partly filled d shell can absorb light far below this gap.", "Coordinates of k are in the reciprocal axes of the conventional cell.", "The remaining notes are on the crystal's structure and ground state.", "r²SCAN+U+rVV10 can choose the wrong magnetic order, or give one to a crystal that really has none."], "caution": "The crystal's structure or ground state is in some doubt; see the notes after the results.", "values": {"band_gap_eV": 4.27, "gap_type": "between opposite spins", "valence_top_at": "zone-boundary point k = (0, 0, 0.5)", "conduction_bottom_at": "zone-boundary point k = (0, 1, 0)", "least_direct_gap_eV": 4.34, "least_direct_gap_at": "zone-boundary point k = (0, 1, 0.5)", "sizes_of_the_largest_moments_within_atomic_spheres_μB": {"Cr": 2.79}}, "structure": {"cell": {"a": 8.728, "b": 12.104, "c": 8.638}, "sites": [["K", "2a", 0, 0, 0], ["K", "8m", 0.25, 0.25, 0.2497], ["Cr", "2d", 0, 0, 0.5], ["Cl", "4i", 0, 0.2513, 0], ["Cl", "4j", 0, 0.1978, 0.5], ["Cl", "8o", 0.1931, 0, 0.3066]], "relaxed_in": "r²SCAN+U+rVV10 (U = 1 eV on Cr)", "starting_structure": "a calculated one, made by putting other elements into a structure from the Materials Project or the Crystallography Open Database and relaxing it with the learned potential PET-OMat"}, "ground_state": {"method": "r²SCAN+U+rVV10", "program": "dft", "energy_above_hull_meV_per_atom": 51, "band_gap_eV": 3.1, "magnetic_order": "ferromagnetic", "kind_of_order_is_decided_in_this_method": false}, "notes_on_the_results": {"notes": ["The valence top is in the minority spin, and the conduction bottom in the other.", "The remaining notes are on the crystal's structure and ground state.", "The magnetic order is undecided, since the lowest states are too close to rank with confidence. The spins lie 7.5 Å or more apart and hardly couple, so they would be paramagnetic at all but the lowest temperatures.", "The gap depends on the order: in r²SCAN+U+rVV10 and on the same k-points, another state, with opposed spins and no net moment, has a gap that is 0.06 eV wider."]}, "run_times": {"this_property": ["HSE06 single point with band energies (14 atoms, 3×3×3 k-mesh, bands at 6 k-points, spin-polarised): 45 s on 16 vCPUs (Intel Xeon)."]}}